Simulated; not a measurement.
{"formula": "Rb2OsO3", "space_group": "P6_3/m", "property": "Bader charges", "method": {"name": "r²SCAN+rVV10, with Bader's analysis of the density", "program": "our DFT code", "known_error": "In our tests on over 100 crystals, our DFT code's and VASP's mean charges of an element differed by 0.01 e in the median, and by about 0.3 e at most, in perchlorates, where our DFT code's match a calculation with all the electrons."}, "notes": ["A Bader charge is not an oxidation state: in a salt it's usually smaller, and in an alloy it also counts how the atoms share the space.", "Our own script averages the atoms' charges, and gives any maximum of the density on a bond between two like atoms of a non-metal or metalloid to those atoms.", "The values leave out spin–orbit coupling.", "The remaining notes are on the crystal's structure and ground state.", "Without a U, the gap in r²SCAN+rVV10 of a compound with moments on an open d shell can be several times too narrow.", "With spin–orbit coupling a gap in r²SCAN+rVV10 is usually too narrow, so it needn't be nearer the real one than the gap without.", "The magnetic orders were compared without spin–orbit coupling, which is strong on Os, and can change which is lowest.", "r²SCAN+rVV10 can choose the wrong magnetic order, or give one to a crystal that really has none."], "structure": {"cell": {"a": 6.592, "c": 7.493}, "sites": [["Rb", "2b", 0, 0, 0], ["Rb", "2c", "1/3", "2/3", 0.25], ["Os", "2d", "2/3", "1/3", 0.25], ["O", "6h", 0.365, 0.1144, 0.25]], "relaxed_in": "r²SCAN+rVV10", "starting_structure": "a calculated one, made by putting other elements into a structure from the Materials Project or the Crystallography Open Database and relaxing it with the learned potential PET-OMat"}, "values": {"mean_charges_e": {"Rb": 0.86, "Os": 1.46, "O": -1.06}, "mean_basin_volumes_Å3": {"Rb": 27.8, "Os": 27.1, "O": 19.4}}, "ground_state": {"method": "r²SCAN+rVV10", "program": "our DFT code", "energy_above_hull_meV_per_atom": 64, "magnetic_order": "antiferromagnetic"}, "run_times": {"this_property": ["Our DFT code, r²SCAN+rVV10 single point with Bader charges (12 atoms, 180 k-points, spin-polarised): 35 s on 16 vCPUs (Intel Xeon)."]}}